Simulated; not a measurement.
{"material": "monolayer GaS on Co(10-10)", "family": "contacts to monolayer semiconductors", "design": {"channel": "GaS", "contact": "Co", "face": "(10-10)"}, "system": "monolayer GaS on Co(10-10)", "channel": "GaS", "contact": "Co", "contact_structure": "hcp", "contact_face": "(10-10)", "method": "One unstrained sheet on a slab of the contact, relaxed in r²SCAN+rVV10 by our DFT code, with 0.1 eV of Gaussian smearing, from a structure that the learned potential PET-MAD had chosen and relaxed. The free sheet's HSE06 band edges, with spin–orbit shifts from r²SCAN in VASP, are placed by the electrostatic potential at the sheet's innermost atoms. The values are the cells' weighted mean.", "check_against_measurements": {"summary": "Against published spectra of 18 monolayers on clean conductors (such as those of Bruix et al.), hole barriers were 0.20 eV off (root mean square, and 0.64 at worst), and the change from one channel to another 0.13 eV off, while three monolayer transistors' electron barriers (Xing et al. and Liu et al.) were 0.16 to 0.63 eV under the calculated ones. The change from one contact to another is much less sure: in those spectra it was 0.23 eV off, no better than predicting no change (0.20), and in devices, mostly of thicker flakes that were calculated as one sheet, it was 0.34 eV off against 0.42, a gain that rests on one laboratory's series, with only 5 of 14 large calculated changes measured at half their size or more. One more measured contact gave no result, as its relaxation didn't settle. A later comparison, with one spectrum each of MoSSe, WSSe, PtTe₂, phosphorene, arsenene and PbI₂ (such as that of Sakano et al.), was worse: their hole barriers were 0.38 eV off (0.73 for phosphorene), and a change of channel 0.41 eV, against 0.73 for predicting none. Beyond those, only the dichalcogenides of Mo and W, PtSe₂, InSe and GaSe were compared. The other properties, the metallic compounds and most of the other contacts weren't.", "properties": {"electron barrier": {"bar": "missed, with an error of 0.23 eV in a change of contact in spectra, against 0.20 for predicting no change, though it met the bar in devices and, over all the spectra, for a change of channel", "least_change_taken_as_resolved": "0.45 eV"}, "hole barrier": {"bar": "missed, with an error of 0.23 eV in a change of contact in spectra, against 0.20 for predicting no change, though it met the bar in devices and, over all the spectra, for a change of channel", "least_change_taken_as_resolved": "0.45 eV"}}, "failed": {"a barrier's change between two contacts, against spectra": "an error in a change of 0.23 eV, against a bar of 0.40 and 0.20 for predicting no change, though it beat that against devices"}}, "limits": "This is an ideal, clean and static contact to an undoped sheet, unlike a metal that is evaporated straight onto one. The free sheet's edges are moved rigidly, which leaves out the contact's screening of the gap and the mixing of their states. Barriers read from transistors can be far lower. Only pure Fe, Co and Ni have spin, and no charge density wave is looked for, though a contact's free top layer can relax into one. The sheet can shift one thin slab's work function by up to about 0.3 eV.", "caution": "Some of these results are doubtful; see the notes after them.", "definitions": "The electron barrier is the sheet's conduction edge less the Fermi level, and the hole barrier the Fermi level less its valence edge. The spacing is between the two facing planes of atoms. The work of separation parts the two without letting either relax.", "free_sheet": {"structure": "GaSe type", "lattice_A": [3.576, 3.576], "ionisation_energy_eV": 6.808, "electron_affinity_eV": 3.534}, "values": {"electron_barrier_eV": 0.663, "hole_barrier_eV": 2.612, "work_function_of_slab_underside_eV": 4.834, "vacuum_level_change_on_adding_sheet_eV": -0.624, "rigid_work_of_separation_J_per_m2": 0.839, "spacing_between_outer_planes_A": 2.089}, "cells": [{"contact_thickness": "8 planes", "contact_strains": [0.0178, -0.0071], "area_A2": 99.67, "weight": 0.5, "values": {"electron_barrier_eV": 0.661, "hole_barrier_eV": 2.613, "work_function_of_slab_underside_eV": 4.851, "vacuum_level_change_on_adding_sheet_eV": -0.641, "rigid_work_of_separation_J_per_m2": 0.832, "spacing_between_outer_planes_A": 2.086}, "largest_force_eV_per_A": 0.028, "structure_from_learned_potential": {"cell_A": [[-1.788, 9.291, 0.0], [-10.728, 0.0, 0.0], [0.0, 0.0, 27.156]], "symbols": ["Ga", "Ga", "S", "S", "Ga", "Ga", "S", "S", "Ga", "Ga", "S", "S", "Ga", "Ga", "S", "S", "Ga", "Ga", "S", "S", "Ga", "Ga", "S", "S", "Ga", "Ga", "S", "S", "Ga", "Ga", "S", "S", "Ga", "Ga", "S", "S", "Co", "Co", "Co", "Co", "Co", "Co", "Co", "Co", "Co", "Co", "Co", "Co", "Co", "Co", "Co", "Co", "Co", "Co", "Co", "Co", "Co", "Co", "Co", "Co", "Co", "Co", "Co", "Co", "Co", "Co", "Co", "Co", "Co", "Co", "Co", "Co", "Co", "Co", "Co", "Co", "Co", "Co", "Co", "Co", "Co", "Co", "Co", "Co", "Co", "Co", "Co", "Co", "Co", "Co", "Co", "Co", "Co", "Co", "Co", "Co", "Co", "Co", "Co", "Co", "Co", "Co", "Co", "Co", "Co", "Co", "Co", "Co", "Co", "Co", "Co", "Co", "Co", "Co", "Co", "Co"], "positions_A": [[-10.192, 6.521, 19.072], [-10.098, 6.43, 16.632], [-10.232, 8.635, 20.065], [-10.216, 8.563, 15.684], [-12.036, 9.685, 18.988], [-12.1, 9.672, 16.491], [-12.013, 11.712, 20.149], [-12.136, 11.687, 15.195], [-13.825, 12.702, 19.072], [-13.831, 12.605, 16.6], [-13.807, 14.798, 20.123], [-13.736, 14.726, 15.615], [-6.661, 6.543, 18.918], [-6.678, 6.507, 16.365], [-6.626, 8.586, 20.093], [-6.706, 8.621, 15.219], [-8.395, 9.639, 19.035], [-8.366, 9.618, 16.606], [-8.448, 11.74, 20.033], [-8.494, 11.741, 15.668], [-10.285, 12.783, 18.988], [-10.398, 12.851, 16.476], [-10.183, 14.811, 20.141], [-10.285, 14.847, 14.998], [-3.048, 6.578, 19.019], [-3.027, 6.587, 16.555], [-3.07, 8.637, 20.103], [-3.117, 8.55, 15.2], [-4.863, 9.645, 18.977], [-4.862, 9.629, 16.443], [-4.886, 11.68, 20.156], [-4.893, 11.708, 15.18], [-6.606, 12.756, 19.022], [-6.58, 12.716, 16.563], [-6.645, 14.834, 20.058], [-6.51, 14.759, 15.365], [0.022, -0.029, 13.622], [-0.915, 4.744, 13.608], [-2.33, 0.946, 13.627], [-3.249, 5.558, 13.611], [-4.661, 1.882, 13.576], [-5.531, 6.451, 13.609], [-6.953, 2.724, 13.588], [-7.87, 7.428, 13.657], [-9.28, 3.712, 13.749], [-10.191, 8.396, 13.583], [-1.342, 6.978, 13.01], [-0.405, 2.338, 13.108], [-3.669, 7.898, 13.096], [-2.753, 3.262, 13.086], [-6.02, 8.816, 13.112], [-5.116, 4.17, 13.008], [-6.52, 0.46, 13.004], [-7.431, 5.084, 13.054], [-8.849, 1.389, 13.015], [-9.725, 6.047, 13.054], [-11.354, 8.826, 11.614], [-10.46, 4.181, 11.614], [-1.162, 0.464, 11.614], [-2.056, 5.11, 11.614], [-3.486, 1.394, 11.614], [-4.38, 6.039, 11.614], [-5.811, 2.323, 11.614], [-6.705, 6.968, 11.614], [-8.135, 3.252, 11.614], [-9.029, 7.897, 11.614], [-10.907, 6.503, 10.995], [-10.013, 1.858, 10.995], [-2.503, 7.432, 10.995], [-1.609, 2.787, 10.995], [-4.828, 8.362, 10.995], [-3.934, 3.716, 10.995], [-5.364, 0.0, 10.995], [-6.258, 4.645, 10.995], [-7.688, 0.929, 10.995], [-8.582, 5.574, 10.995], [-10.191, 8.362, 9.561], [-9.297, 3.716, 9.561], [0.0, 0.0, 9.561], [-0.894, 4.645, 9.561], [-2.324, 0.929, 9.561], [-3.218, 5.574, 9.561], [-4.649, 1.858, 9.561], [-5.543, 6.503, 9.561], [-6.973, 2.787, 9.561], [-7.867, 7.432, 9.561], [-9.744, 6.039, 8.95], [-8.85, 1.394, 8.95], [-1.341, 6.968, 8.95], [-0.447, 2.323, 8.95], [-3.665, 7.897, 8.95], [-2.771, 3.252, 8.95], [-5.99, 8.826, 8.95], [-5.096, 4.181, 8.95], [-6.526, 0.464, 8.95], [-7.42, 5.11, 8.95], [-9.029, 7.897, 7.493], [-8.135, 3.252, 7.493], [-11.354, 8.826, 7.493], [-10.46, 4.181, 7.493], [-1.162, 0.464, 7.493], [-2.056, 5.11, 7.493], [-3.486, 1.394, 7.493], [-4.38, 6.039, 7.493], [-5.811, 2.323, 7.493], [-6.705, 6.968, 7.493], [-8.582, 5.574, 7.0], [-7.688, 0.929, 7.0], [-10.907, 6.503, 7.0], [-10.013, 1.858, 7.0], [-2.503, 7.432, 7.0], [-1.609, 2.787, 7.0], [-4.828, 8.362, 7.0], [-3.934, 3.716, 7.0], [-5.364, 0.0, 7.0], [-6.258, 4.645, 7.0]]}, "structure_after_dft": {"cell_A": [[-1.788, 9.291, 0.0], [-10.728, 0.0, 0.0], [0.0, 0.0, 27.156]], "symbols": ["Ga", "Ga", "S", "S", "Ga", "Ga", "S", "S", "Ga", "Ga", "S", "S", "Ga", "Ga", "S", "S", "Ga", "Ga", "S", "S", "Ga", "Ga", "S", "S", "Ga", "Ga", "S", "S", "Ga", "Ga", "S", "S", "Ga", "Ga", "S", "S", "Co", "Co", "Co", "Co", "Co", "Co", "Co", "Co", "Co", "Co", "Co", "Co", "Co", "Co", "Co", "Co", "Co", "Co", "Co", "Co", "Co", "Co", "Co", "Co", "Co", "Co", "Co", "Co", "Co", "Co", "Co", "Co", "Co", "Co", "Co", "Co", "Co", "Co", "Co", "Co", "Co", "Co", "Co", "Co", "Co", "Co", "Co", "Co", "Co", "Co", "Co", "Co", "Co", "Co", "Co", "Co", "Co", "Co", "Co", "Co", "Co", "Co", "Co", "Co", "Co", "Co", "Co", "Co", "Co", "Co", "Co", "Co", "Co", "Co", "Co", "Co", "Co", "Co", "Co", "Co"], "positions_A": [[-10.234, 6.431, 19.362], [-10.218, 6.413, 16.933], [-10.251, 8.509, 20.417], [-10.248, 8.506, 15.849], [-12.035, 9.558, 19.352], [-12.031, 9.598, 16.913], [-12.062, 11.601, 20.461], [-12.026, 11.66, 15.719], [-13.823, 12.603, 19.31], [-13.853, 12.59, 16.865], [-13.839, 14.678, 20.375], [-13.794, 14.665, 15.77], [-6.688, 6.421, 19.348], [-6.696, 6.412, 16.904], [-6.668, 8.497, 20.399], [-6.755, 8.433, 15.676], [-8.459, 9.544, 19.343], [-8.433, 9.543, 16.911], [-8.434, 11.616, 20.4], [-8.508, 11.649, 15.824], [-10.269, 12.642, 19.406], [-10.294, 12.663, 16.98], [-10.247, 14.706, 20.476], [-10.271, 14.674, 15.74], [-3.081, 6.445, 19.28], [-3.067, 6.509, 16.83], [-3.106, 8.496, 20.375], [-3.04, 8.584, 15.645], [-4.896, 9.495, 19.272], [-4.925, 9.494, 16.81], [-4.899, 11.568, 20.342], [-4.917, 11.529, 15.615], [-6.663, 12.644, 19.277], [-6.658, 12.674, 16.822], [-6.648, 14.697, 20.368], [-6.646, 14.775, 15.666], [-0.046, -0.02, 13.639], [-0.907, 4.723, 13.64], [-2.323, 0.974, 13.645], [-3.233, 5.552, 13.582], [-4.624, 1.868, 13.592], [-5.522, 6.448, 13.632], [-6.96, 2.731, 13.642], [-7.829, 7.452, 13.664], [-9.318, 3.709, 13.686], [-10.196, 8.376, 13.641], [-1.332, 6.988, 12.94], [-0.439, 2.342, 12.975], [-3.686, 7.902, 12.976], [-2.756, 3.272, 12.961], [-5.981, 8.815, 12.986], [-5.119, 4.159, 12.943], [-6.526, 0.452, 12.938], [-7.427, 5.086, 12.975], [-8.842, 1.384, 12.951], [-9.731, 6.05, 12.951], [-11.354, 8.826, 11.555], [-10.46, 4.181, 11.555], [-1.162, 0.464, 11.555], [-2.056, 5.11, 11.555], [-3.486, 1.394, 11.555], [-4.38, 6.039, 11.555], [-5.811, 2.323, 11.555], [-6.705, 6.968, 11.555], [-8.135, 3.252, 11.555], [-9.029, 7.897, 11.555], [-10.907, 6.503, 10.869], [-10.013, 1.858, 10.869], [-2.503, 7.432, 10.869], [-1.609, 2.787, 10.869], [-4.828, 8.362, 10.869], [-3.934, 3.716, 10.869], [-5.364, 0.0, 10.869], [-6.258, 4.645, 10.869], [-7.688, 0.929, 10.869], [-8.582, 5.574, 10.869], [-10.191, 8.362, 9.409], [-9.297, 3.716, 9.409], [0.0, 0.0, 9.409], [-0.894, 4.645, 9.409], [-2.324, 0.929, 9.409], [-3.218, 5.574, 9.409], [-4.649, 1.858, 9.409], [-5.543, 6.503, 9.409], [-6.973, 2.787, 9.409], [-7.867, 7.432, 9.409], [-9.744, 6.039, 8.734], [-8.85, 1.394, 8.734], [-1.341, 6.968, 8.734], [-0.447, 2.323, 8.734], [-3.665, 7.897, 8.734], [-2.771, 3.252, 8.734], [-5.99, 8.826, 8.734], [-5.096, 4.181, 8.734], [-6.526, 0.464, 8.734], [-7.42, 5.11, 8.734], [-9.029, 7.897, 7.287], [-8.135, 3.252, 7.287], [-11.354, 8.826, 7.287], [-10.46, 4.181, 7.287], [-1.162, 0.464, 7.287], [-2.056, 5.11, 7.287], [-3.486, 1.394, 7.287], [-4.38, 6.039, 7.287], [-5.811, 2.323, 7.287], [-6.705, 6.968, 7.287], [-8.582, 5.574, 6.699], [-7.688, 0.929, 6.699], [-10.907, 6.503, 6.699], [-10.013, 1.858, 6.699], [-2.503, 7.432, 6.699], [-1.609, 2.787, 6.699], [-4.828, 8.362, 6.699], [-3.934, 3.716, 6.699], [-5.364, 0.0, 6.699], [-6.258, 4.645, 6.699]]}}, {"contact_thickness": "10 planes", "contact_strains": [0.0178, -0.0071], "area_A2": 99.67, "weight": 0.5, "values": {"electron_barrier_eV": 0.664, "hole_barrier_eV": 2.611, "work_function_of_slab_underside_eV": 4.818, "vacuum_level_change_on_adding_sheet_eV": -0.607, "rigid_work_of_separation_J_per_m2": 0.846, "spacing_between_outer_planes_A": 2.091}, "largest_force_eV_per_A": 0.016, "structure_from_learned_potential": {"cell_A": [[-1.788, 9.291, 0.0], [-10.728, 0.0, 0.0], [0.0, 0.0, 29.224]], "symbols": ["Ga", "Ga", "S", "S", "Ga", "Ga", "S", "S", "Ga", "Ga", "S", "S", "Ga", "Ga", "S", "S", "Ga", "Ga", "S", "S", "Ga", "Ga", "S", "S", "Ga", "Ga", "S", "S", "Ga", "Ga", "S", "S", "Ga", "Ga", "S", "S", "Co", "Co", "Co", "Co", "Co", "Co", "Co", "Co", "Co", "Co", "Co", "Co", "Co", "Co", "Co", "Co", "Co", "Co", "Co", "Co", "Co", "Co", "Co", "Co", "Co", "Co", "Co", "Co", "Co", "Co", "Co", "Co", "Co", "Co", "Co", "Co", "Co", "Co", "Co", "Co", "Co", "Co", "Co", "Co", "Co", "Co", "Co", "Co", "Co", "Co", "Co", "Co", "Co", "Co", "Co", "Co", "Co", "Co", "Co", "Co", "Co", "Co", "Co", "Co", "Co", "Co", "Co", "Co", "Co", "Co", "Co", "Co", "Co", "Co", "Co", "Co", "Co", "Co", "Co", "Co", "Co", "Co", "Co", "Co", "Co", "Co", "Co", "Co", "Co", "Co", "Co", "Co", "Co", "Co", "Co", "Co", "Co", "Co", "Co", "Co"], "positions_A": [[-10.19, 6.527, 21.142], [-10.099, 6.433, 18.701], [-10.229, 8.64, 22.136], [-10.217, 8.566, 17.756], [-12.033, 9.69, 21.06], [-12.102, 9.674, 18.563], [-12.01, 11.718, 22.221], [-12.139, 11.687, 17.262], [-13.821, 12.708, 21.142], [-13.829, 12.609, 18.67], [-13.804, 14.804, 22.192], [-13.739, 14.73, 17.686], [-6.658, 6.55, 20.987], [-6.682, 6.513, 18.434], [-6.622, 8.591, 22.163], [-6.707, 8.627, 17.286], [-8.392, 9.644, 21.106], [-8.366, 9.619, 18.678], [-8.445, 11.746, 22.103], [-8.495, 11.743, 17.74], [-10.283, 12.788, 21.059], [-10.401, 12.852, 18.545], [-10.18, 14.817, 22.211], [-10.289, 14.849, 17.066], [-3.044, 6.585, 21.09], [-3.028, 6.593, 18.628], [-3.067, 8.642, 22.176], [-3.119, 8.552, 17.266], [-4.858, 9.649, 21.048], [-4.861, 9.634, 18.512], [-4.883, 11.686, 22.224], [-4.893, 11.713, 17.249], [-6.603, 12.76, 21.09], [-6.581, 12.718, 18.632], [-6.642, 14.839, 22.124], [-6.51, 14.764, 17.442], [0.023, -0.03, 15.693], [-0.914, 4.745, 15.68], [-2.329, 0.945, 15.7], [-3.249, 5.557, 15.683], [-4.661, 1.883, 15.649], [-5.531, 6.45, 15.682], [-6.953, 2.725, 15.661], [-7.87, 7.427, 15.732], [-9.278, 3.713, 15.826], [-10.19, 8.398, 15.656], [-1.341, 6.977, 15.07], [-0.403, 2.338, 15.169], [-3.669, 7.898, 15.157], [-2.752, 3.261, 15.148], [-6.02, 8.817, 15.174], [-5.116, 4.17, 15.067], [-6.52, 0.461, 15.065], [-7.431, 5.086, 15.115], [-8.849, 1.39, 15.076], [-9.724, 6.047, 15.114], [-11.354, 8.826, 13.695], [-10.46, 4.181, 13.695], [-1.162, 0.464, 13.695], [-2.056, 5.11, 13.695], [-3.486, 1.394, 13.695], [-4.38, 6.039, 13.695], [-5.811, 2.323, 13.695], [-6.705, 6.968, 13.695], [-8.135, 3.252, 13.695], [-9.029, 7.897, 13.695], [-10.907, 6.503, 13.06], [-10.013, 1.858, 13.06], [-2.503, 7.432, 13.06], [-1.609, 2.787, 13.06], [-4.828, 8.362, 13.06], [-3.934, 3.716, 13.06], [-5.364, 0.0, 13.06], [-6.258, 4.645, 13.06], [-7.688, 0.929, 13.06], [-8.582, 5.574, 13.06], [-10.191, 8.362, 11.629], [-9.297, 3.716, 11.629], [0.0, 0.0, 11.629], [-0.894, 4.645, 11.629], [-2.324, 0.929, 11.629], [-3.218, 5.574, 11.629], [-4.649, 1.858, 11.629], [-5.543, 6.503, 11.629], [-6.973, 2.787, 11.629], [-7.867, 7.432, 11.629], [-9.744, 6.039, 10.997], [-8.85, 1.394, 10.997], [-1.341, 6.968, 10.997], [-0.447, 2.323, 10.997], [-3.665, 7.897, 10.997], [-2.771, 3.252, 10.997], [-5.99, 8.826, 10.997], [-5.096, 4.181, 10.997], [-6.526, 0.464, 10.997], [-7.42, 5.11, 10.997], [-9.029, 7.897, 9.569], [-8.135, 3.252, 9.569], [-11.354, 8.826, 9.569], [-10.46, 4.181, 9.569], [-1.162, 0.464, 9.569], [-2.056, 5.11, 9.569], [-3.486, 1.394, 9.569], [-4.38, 6.039, 9.569], [-5.811, 2.323, 9.569], [-6.705, 6.968, 9.569], [-8.582, 5.574, 8.944], [-7.688, 0.929, 8.944], [-10.907, 6.503, 8.944], [-10.013, 1.858, 8.944], [-2.503, 7.432, 8.944], [-1.609, 2.787, 8.944], [-4.828, 8.362, 8.944], [-3.934, 3.716, 8.944], [-5.364, 0.0, 8.944], [-6.258, 4.645, 8.944], [-7.867, 7.432, 7.5], [-6.973, 2.787, 7.5], [-10.191, 8.362, 7.5], [-9.297, 3.716, 7.5], [0.0, 0.0, 7.5], [-0.894, 4.645, 7.5], [-2.324, 0.929, 7.5], [-3.218, 5.574, 7.5], [-4.649, 1.858, 7.5], [-5.543, 6.503, 7.5], [-7.42, 5.11, 7.0], [-6.526, 0.464, 7.0], [-9.744, 6.039, 7.0], [-8.85, 1.394, 7.0], [-1.341, 6.968, 7.0], [-0.447, 2.323, 7.0], [-3.665, 7.897, 7.0], [-2.771, 3.252, 7.0], [-5.99, 8.826, 7.0], [-5.096, 4.181, 7.0]]}, "structure_after_dft": {"cell_A": [[-1.788, 9.291, 0.0], [-10.728, 0.0, 0.0], [0.0, 0.0, 29.224]], "symbols": ["Ga", "Ga", "S", "S", "Ga", "Ga", "S", "S", "Ga", "Ga", "S", "S", "Ga", "Ga", "S", "S", "Ga", "Ga", "S", "S", "Ga", "Ga", "S", "S", "Ga", "Ga", "S", "S", "Ga", "Ga", "S", "S", "Ga", "Ga", "S", "S", "Co", "Co", "Co", "Co", "Co", "Co", "Co", "Co", "Co", "Co", "Co", "Co", "Co", "Co", "Co", "Co", "Co", "Co", "Co", "Co", "Co", "Co", "Co", "Co", "Co", "Co", "Co", "Co", "Co", "Co", "Co", "Co", "Co", "Co", "Co", "Co", "Co", "Co", "Co", "Co", "Co", "Co", "Co", "Co", "Co", "Co", "Co", "Co", "Co", "Co", "Co", "Co", "Co", "Co", "Co", "Co", "Co", "Co", "Co", "Co", "Co", "Co", "Co", "Co", "Co", "Co", "Co", "Co", "Co", "Co", "Co", "Co", "Co", "Co", "Co", "Co", "Co", "Co", "Co", "Co", "Co", "Co", "Co", "Co", "Co", "Co", "Co", "Co", "Co", "Co", "Co", "Co", "Co", "Co", "Co", "Co", "Co", "Co", "Co", "Co"], "positions_A": [[-10.264, 6.419, 21.479], [-10.26, 6.398, 19.048], [-10.281, 8.496, 22.534], [-10.284, 8.494, 17.968], [-12.065, 9.545, 21.468], [-12.07, 9.584, 19.03], [-12.092, 11.587, 22.578], [-12.066, 11.644, 17.84], [-13.851, 12.592, 21.427], [-13.894, 12.575, 18.982], [-13.868, 14.666, 22.493], [-13.838, 14.649, 17.88], [-6.722, 6.409, 21.473], [-6.744, 6.392, 19.033], [-6.698, 8.487, 22.519], [-6.798, 8.41, 17.808], [-8.489, 9.535, 21.464], [-8.471, 9.533, 19.032], [-8.464, 11.605, 22.524], [-8.544, 11.64, 17.945], [-10.298, 12.631, 21.529], [-10.335, 12.645, 19.103], [-10.281, 14.694, 22.599], [-10.317, 14.654, 17.862], [-3.11, 6.434, 21.399], [-3.103, 6.5, 18.949], [-3.136, 8.484, 22.493], [-3.08, 8.572, 17.757], [-4.926, 9.484, 21.391], [-4.96, 9.475, 18.93], [-4.928, 11.557, 22.46], [-4.965, 11.508, 17.736], [-6.694, 12.635, 21.4], [-6.694, 12.663, 18.946], [-6.678, 14.688, 22.489], [-6.693, 14.769, 17.804], [-0.044, -0.018, 15.751], [-0.906, 4.72, 15.754], [-2.322, 0.969, 15.762], [-3.228, 5.552, 15.696], [-4.62, 1.869, 15.718], [-5.522, 6.443, 15.755], [-6.961, 2.733, 15.758], [-7.824, 7.461, 15.784], [-9.313, 3.723, 15.798], [-10.198, 8.376, 15.758], [-1.332, 6.989, 15.054], [-0.438, 2.343, 15.095], [-3.688, 7.9, 15.096], [-2.754, 3.27, 15.073], [-5.976, 8.815, 15.092], [-5.114, 4.156, 15.058], [-6.522, 0.454, 15.054], [-7.421, 5.088, 15.086], [-8.841, 1.387, 15.065], [-9.727, 6.055, 15.066], [-11.354, 8.826, 13.672], [-10.46, 4.181, 13.672], [-1.162, 0.464, 13.672], [-2.056, 5.11, 13.672], [-3.486, 1.394, 13.672], [-4.38, 6.039, 13.672], [-5.811, 2.323, 13.672], [-6.705, 6.968, 13.672], [-8.135, 3.252, 13.672], [-9.029, 7.897, 13.672], [-10.907, 6.503, 12.975], [-10.013, 1.858, 12.975], [-2.503, 7.432, 12.975], [-1.609, 2.787, 12.975], [-4.828, 8.362, 12.975], [-3.934, 3.716, 12.975], [-5.364, 0.0, 12.975], [-6.258, 4.645, 12.975], [-7.688, 0.929, 12.975], [-8.582, 5.574, 12.975], [-10.191, 8.362, 11.528], [-9.297, 3.716, 11.528], [0.0, 0.0, 11.528], [-0.894, 4.645, 11.528], [-2.324, 0.929, 11.528], [-3.218, 5.574, 11.528], [-4.649, 1.858, 11.528], [-5.543, 6.503, 11.528], [-6.973, 2.787, 11.528], [-7.867, 7.432, 11.528], [-9.744, 6.039, 10.854], [-8.85, 1.394, 10.854], [-1.341, 6.968, 10.854], [-0.447, 2.323, 10.854], [-3.665, 7.897, 10.854], [-2.771, 3.252, 10.854], [-5.99, 8.826, 10.854], [-5.096, 4.181, 10.854], [-6.526, 0.464, 10.854], [-7.42, 5.11, 10.854], [-9.029, 7.897, 9.396], [-8.135, 3.252, 9.396], [-11.354, 8.826, 9.396], [-10.46, 4.181, 9.396], [-1.162, 0.464, 9.396], [-2.056, 5.11, 9.396], [-3.486, 1.394, 9.396], [-4.38, 6.039, 9.396], [-5.811, 2.323, 9.396], [-6.705, 6.968, 9.396], [-8.582, 5.574, 8.721], [-7.688, 0.929, 8.721], [-10.907, 6.503, 8.721], [-10.013, 1.858, 8.721], [-2.503, 7.432, 8.721], [-1.609, 2.787, 8.721], [-4.828, 8.362, 8.721], [-3.934, 3.716, 8.721], [-5.364, 0.0, 8.721], [-6.258, 4.645, 8.721], [-7.867, 7.432, 7.275], [-6.973, 2.787, 7.275], [-10.191, 8.362, 7.275], [-9.297, 3.716, 7.275], [0.0, 0.0, 7.275], [-0.894, 4.645, 7.275], [-2.324, 0.929, 7.275], [-3.218, 5.574, 7.275], [-4.649, 1.858, 7.275], [-5.543, 6.503, 7.275], [-7.42, 5.11, 6.686], [-6.526, 0.464, 6.686], [-9.744, 6.039, 6.686], [-8.85, 1.394, 6.686], [-1.341, 6.968, 6.686], [-0.447, 2.323, 6.686], [-3.665, 7.897, 6.686], [-2.771, 3.252, 6.686], [-5.99, 8.826, 6.686], [-5.096, 4.181, 6.686]]}}], "notes_on_the_results": {"notes": ["some of the sheet's atoms lie about a bond's length from the contact's, so mixed states may lie in its gap"]}, "run_times": ["starting structure from the learned potential PET-MAD, 2 runs (116 to 136 atoms): 68 to 89 s each on 16 vCPUs (AMD EPYC).", "r²SCAN+rVV10 relaxation in our DFT code, 4 runs (116 to 136 atoms): 3,301 to 5,635 s each on 60 vCPUs (AMD EPYC).", "r²SCAN+rVV10 single point in our DFT code, 2 runs (116 to 136 atoms): 1,533 to 5,820 s each on 60 vCPUs (AMD EPYC).", "r²SCAN+rVV10 single points on the whole and its two parts in our DFT code, 2 runs (116 to 136 atoms): 1,734 to 3,026 s each on 60 vCPUs (AMD EPYC, Intel Xeon)."]}